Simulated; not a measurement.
{"formula": "Sr4MnSn3O12", "space_group": "Im-3m", "property": "magnetic ordering temperature, exchange couplings and magnons", "method": {"name": "r²SCAN+U (U = 1.7 eV on Mn) fit to collinear orders' energies, with a classical Monte Carlo", "program": "The DFT code and UppASD 6.0.2", "known_error": "On oxides and fluorides with a U it was mostly too low, and came within a quarter of the measured ordering temperature for 7 of 9 in our first test but only 1 of 11 in a second, where it gave 0.1 to 2 times the measured one, and it was far too high for a ferromagnetic iodide."}, "notes": ["These values belong to the calculated collinear order, which may well not be the real one, and another order would have others.", "The couplings are from the energies of collinear orders, with the relaxed crystal held. 4 runs were made, in cells of up to 40 atoms. The k-meshes have 18 to 27 points.", "They are fitted to E = −Σ J e·e over pairs of unit vectors, so a positive J favours parallel spins. There are 2 couplings, out to 8.0 Å, which take in those of longer bonds. They have as many terms as there are energies, so nothing tests the fit.", "The model leaves out anisotropy, which can hold a collinear order against a small gain.", "The Curie–Weiss temperature is much rougher than an ordering temperature, and can have the wrong sign where couplings compete.", "A coupling's neighbours are the number of such pairs that an atom of its first site has, on average.", "With the same couplings, quantum spins S would have mean-field and Curie–Weiss temperatures (S + 1)/S times as large as these classical ones.", "With a U the couplings and magnons may still be too strong. Classical spins order too low, which can hide that in the temperature.", "The values leave out spin–orbit coupling.", "The remaining notes are on the crystal's structure and ground state.", "In our tests on oxides, the gap in r²SCAN with a U missed measured ones by 0.5 eV on average, and was about as often too wide as too narrow.", "r²SCAN+U can choose the wrong magnetic order, or give one to a crystal that really has none."], "caution": "Some of these results are doubtful; see the notes after them.", "structure": {"cell": {"a": 7.995}, "sites": [["Sr", "8c", 0.25, 0.25, 0.25], ["Mn", "2a", 0, 0, 0], ["Sn", "6b", 0, 0.5, 0.5], ["O", "12d", 0.25, 0, 0.5], ["O", "12e", 0.2412, 0, 0]], "relaxed_in": "r²SCAN+U (U = 1.7 eV on Mn)", "starting_structure": "a calculated one from the Alexandria database"}, "values": {"neel_temperature_K": null, "mean_field_temperature_K": null, "curie_weiss_temperature_K": -0.69, "model_keeps_the_order": false, "magnon_bandwidth_meV": null, "mean_spins_with_what_they_induce_μB": {"Mn": 3.0}, "chief_couplings": [{"pair": "Mn–Mn", "distance_Å": 6.92, "neighbours": 8, "spins": "half opposed", "J_meV": 0.1}, {"pair": "Mn–Mn", "distance_Å": 7.99, "neighbours": 6, "spins": "67% opposed", "J_meV": -0.17}]}, "ground_state": {"method": "r²SCAN+U", "program": "dft", "energy_above_hull_meV_per_atom": 48, "magnetic_order": "antiferromagnetic", "kind_of_order_is_decided_in_this_method": false}, "notes_on_the_results": {"notes": ["All of one atom's couplings add up to: Mn +0.33 meV. In such a sum each counts as positive where it favours this order. In the model, parallel spins lie 0.26 meV per spin above this order, with the structure held.", "Cooled in UppASD, the model ends in a spiral or canted state, 0.33 meV per spin below this order. That gain is 66.7% of the cooled state's energy. In that state the Mn–Mn pairs at 6.92 Å that are opposed in this order have a mean cosine of 0.00, and the Mn–Mn pairs at 7.99 Å that are parallel in this order have a mean cosine of −1.00.", "In a classical Monte Carlo (UppASD) the cooled state orders at 2.7 K, against 3.9 K in mean field. Since that state isn't the collinear order that was calculated, neither of its temperatures is given as a value.", "The remaining notes are on the crystal's structure and ground state.", "The magnetic order is undecided, since the lowest states are too close to rank with confidence.", "The gap depends on the order: in r²SCAN+U and on the same k-points, another state, with a net moment of 3.0 μB per formula unit, has a gap that is 0.13 eV narrower."]}, "run_times": {"this_property": ["r²SCAN+U single point, 4 runs (40 atoms, spin-polarised): from 22 s (3×3×3 k-mesh) to 36 s (18 k-points) on 4 vCPUs (AMD EPYC), summing to 2.0 min.", "UppASD, classical Heisenberg Monte Carlo temperature scan with the model's ground state (2 spins and 14 couplings per cell, supercells of some thousands of spins): 21 s on 16 vCPUs (Intel Xeon).", "Together these used 13 vCPU-minutes."]}}